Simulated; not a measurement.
{"formula": "SrCaAl4O8", "space_group": "Imm2", "property": "electric field gradients and quadrupole couplings", "method": {"name": "r²SCAN", "program": "dft", "known_error": "In our tests on 74 crystals, 83 quadrupole couplings of various elements lay typically 10% from the measured ones, and within 25% four times in five, though small ones can be far off."}, "notes": ["The gradients are for atoms at rest. Vzz is the tensor's principal value of largest size. A coupling is the size of eQVzz/h, for the isotope's tabulated quadrupole moment Q (Stone, IAEA, INDC(NDS)-0833, 2021). A site's number counts its element's sites in the structure's order.", "The remaining notes are on the crystal's structure and ground state.", "The gap in r²SCAN is typically 20 to 30% too narrow, by our tests."], "caution": "Some of these results are doubtful; see the notes after them.", "values": {"sites": {"Sr": {"Vzz_1e21_V_per_m2": -6.54, "asymmetry": 0.52, "isotope": "87Sr", "quadrupole_coupling_size_MHz": 48.3, "highest_NQR_line_MHz": 7.86}, "Ca": {"Vzz_1e21_V_per_m2": -2.47, "asymmetry": 0.67, "isotope": "43Ca", "quadrupole_coupling_size_MHz": 2.43, "highest_NQR_line_MHz": 0.497}, "Al": {"Vzz_1e21_V_per_m2": -0.78, "asymmetry": 0.61, "Vzz_axis": "at 65° to its shortest bond (to O)", "isotope": "27Al", "quadrupole_coupling_size_MHz": 2.75, "highest_NQR_line_MHz": 0.776}, "O1": {"Vzz_1e21_V_per_m2": 2.53, "asymmetry": 0.61, "isotope": "17O", "quadrupole_coupling_size_MHz": 1.57, "highest_NQR_line_MHz": 0.442}, "O2": {"Vzz_1e21_V_per_m2": 2.57, "asymmetry": 0.4, "isotope": "17O", "quadrupole_coupling_size_MHz": 1.59, "highest_NQR_line_MHz": 0.463}, "O3": {"Vzz_1e21_V_per_m2": 2.39, "asymmetry": 0.94, "isotope": "17O", "quadrupole_coupling_size_MHz": 1.48, "highest_NQR_line_MHz": 0.396}}}, "structure": {"cell": {"a": 7.99, "b": 8.928, "c": 4.985}, "sites": [["Sr", "2a", 0, 0, 0], ["Ca", "2b", 0, 0.5, 0.4485], ["Al", "8e", 0.2084, 0.3336, 0.9738], ["O", "4c", 0.1969, 0, 0.5865], ["O", "4d", 0, 0.3309, 0.0776], ["O", "8e", 0.2127, 0.3308, 0.6204]], "relaxed_in": "r²SCAN", "starting_structure": "a calculated one, made by putting other elements into a structure from the Materials Project or the Crystallography Open Database and relaxing it with the learned potential PET-OMat"}, "ground_state": {"method": "r²SCAN", "program": "dft", "energy_above_hull_meV_per_atom": 7, "magnetic_order": "none"}, "notes_on_the_results": {"notes": ["By Löwdin's projections, Al's p orbital along the axis of Vzz holds 0.43 electrons, and the two across it 0.40 each on average. These counts move charge from anions to cations, so they compare only between sites with like neighbours, and to about 0.03 electron. In our tests an imbalance of under 0.2 electron followed the gradient poorly.", "Where the asymmetry is near 1, Vzz's sign and axis say little."]}, "run_times": {"this_property": ["r²SCAN single point with electric field gradients (14 atoms, 256 k-points): 15 s on 4 vCPUs (AMD EPYC).", "r²SCAN single point (14 atoms, 256 k-points): 20 s on 4 vCPUs (AMD EPYC).", "Together these used 2.3 vCPU-minutes."]}}